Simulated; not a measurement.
{"formula": "Ho5Ni2Sb", "space_group": "I4/mcm", "property": "Mössbauer parameters", "of": {"nucleus": "121Sb"}, "method": {"name": "r²SCAN", "program": "our DFT code", "known_error": "In our tests its isomer shifts missed 16 measured ones by 0.5 mm/s on average, and its quadrupole couplings missed 83 measured ones of various elements, three of them Sb's, by 10% in the median."}, "notes": ["The parameters are for atoms at rest. Velocities are for the γ ray of 37.13 keV. The coupling is eQVzz, for the ground level's tabulated quadrupole moment Q of −543 mb (Stone, IAEA, INDC(NDS)-0833, 2021).", "The isomer shift is against InSb, from the density at the nucleus by a straight line that is fitted to the measured shifts of 16 sites. In our tests that line put InSb itself at +0.47 mm/s, and not at zero. How well it ranks similar crystals hasn't been tested. Any hyperfine field from the 4f moments of Ho is left out.", "Spin–orbit coupling is left out, which can move the gradients at and beside Sb. In our tests it moved some heavy elements' by next to nothing, and Bi's in Bi₂Se₃ by over half.", "The remaining notes are on the crystal's structure and ground state.", "Ho is calculated as trivalent, with its 4f electrons held in the core, so their moment and levels are left out. Its PAW file is pslibrary's, regenerated with an added f projector that was set by agreement with VASP.", "The ground state's values with spin–orbit coupling are our DFT code's without it, plus the changes that VASP finds in r²SCAN, since our DFT code can't add it with our PAW files that hold 4f electrons in the core."], "caution": "Some of these results are doubtful; see the notes after them.", "structure": {"cell": {"a": 7.58, "c": 13.132}, "sites": [["Ho", "4c", 0, 0, 0], ["Ho", "16l", 0.1564, 0.6564, 0.136], ["Ni", "8h", 0.3691, 0.8691, 0], ["Sb", "4a", 0, 0, 0.25]], "relaxed_in": "r²SCAN", "starting_structure": "a measured one from the Crystallography Open Database"}, "values": {"sites": {"Sb": {"isomer_shift_mm_per_s": 1.81, "quadrupole_coupling_mm_per_s": -0.28, "Vzz_1e21_V_per_m2": 0.64, "asymmetry": 0, "Vzz_axis": "along c (towards a neighbouring Ho)"}}}, "ground_state": {"method": "r²SCAN", "program": "our DFT code", "energy_above_hull_meV_per_atom": 9, "magnetic_order_without_4f_moments": "none"}, "notes_on_the_results": {"notes": ["At Sb, a coarser mesh of k-points changes the quadrupole coupling by 0.02 mm/s.", "By Löwdin's projections, Sb's valence shell holds 1.48 s and 3.88 p electrons, of which the p orbital along the axis of Vzz holds 1.28 electrons, and the two across it 1.30 each on average. These counts move charge from anions to cations, so they compare only between sites with like neighbours, and to about 0.03 electron. In our tests an imbalance of under 0.2 electron followed the gradient poorly. In a few test crystals an s electron was worth about −19 mm/s of shift, and a p electron +1."]}, "run_times": {"this_property": ["Our DFT code, r²SCAN single point with electric field gradients (16 atoms, 600 k-points): 36 s on 16 vCPUs (Intel Xeon).", "Our DFT code, r²SCAN single point with electric field gradients (16 atoms, 245 k-points): 36 s on 4 vCPUs (AMD EPYC).", "Our DFT code, r²SCAN single point (16 atoms, 245 k-points): 53 s on 4 vCPUs (AMD EPYC).", "Together these used 16 vCPU-minutes."]}}